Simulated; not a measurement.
{"formula": "Cs3Sb2Cl9", "space_group": "P-3m1", "property": "relaxed structure and ground state", "method": {"name": "r²SCAN+D3", "program": "dft", "in_general": "The crystal is relaxed with density functional theory in a plane-wave PAW code, using r²SCAN+D3, with spin. That is r²SCAN, a meta-GGA functional, with the D3(BJ) correction for dispersion forces. DFT starts from a learned potential's guess (PET-MAD or PET-OMat) where that lies near the starting structure, and from the starting structure too where the guess goes far. A few collinear magnetic orders are tried wherever a moment survives, and the relaxation keeps the starting symmetry unless such an order lowers it. All this is at 0 K, for perfectly ordered crystals, without zero-point energy, spin–orbit coupling or a Hubbard U. D3 adds an attraction between pairs of atoms, whose strength goes by their elements and their numbers of neighbours. It is used with Becke–Johnson damping and without its three-body term. D4 has one, but its pair terms differ too, since they depend on charges and have other fitted numbers. In the binding between layers, chains or molecules, that difference outweighed the triples in about half of 38 crystals that we compared. For some elements the pairs' strength can change abruptly with the number of neighbours, which put steps of up to 75 meV per atom in the energies of their measured crystals as we scaled the cells. Such steps turned up with Cr, Mn, Fe, Co, Ni, Ge, Mo, Tc, Ru, Pd, In, Sn, W, Re, Tl and Pb, though seldom with some of them."}, "values": {"volume_Å3_per_atom": 32.62, "density_g_per_cm3": 3.49, "formation_energy_eV_per_atom": -1.703, "band_gap_eV": 2.48, "least_direct_gap_eV": 2.59, "magnetic_order": "none"}, "structure": {"cell": {"a": 7.543, "c": 9.268}, "sites": [["Cs", "1a", 0, 0, 0], ["Cs", "2d", "1/3", "2/3", 0.3313], ["Sb", "2d", "1/3", "2/3", 0.8106], ["Cl", "3e", 0.5, 0, 0], ["Cl", "6i", 0.1727, 0.8273, 0.6624]], "relaxed_in": "r²SCAN+D3", "starting_structure": "a measured one from the Crystallography Open Database", "before_relaxation": {"space_group": "P321", "cell": {"a": 7.633, "c": 9.345}, "sites": [["Cs", "1a", 0, 0, 0], ["Cs", "2d", "1/3", "2/3", 0.3241], ["Sb", "2d", "1/3", "2/3", 0.8139], ["Cl", "3e", 0.4706, 0, 0], ["Cl", "6g", 0.1517, 0.7947, 0.6781]]}}, "measured": ["The calculation began from the structure of COD 8104220 (Zeitschrift für Kristallographie 134, 142, 1971)."], "notes_on_the_results": {"notes": ["Relaxed Cs₃Sb₂Cl₉: space group P-3m1, 14 atoms in the primitive cell, 32.62 Å³ per atom, 3.49 g/cm³", "The crystal began in space group P321 with 14 atoms in the primitive cell, and ended within 0.03 Å of this higher symmetry.", "Neighbours: Cs1 has 12 Cl (6 at 3.77 and 6 at 3.86 Å) [CsCl₁₂ cuboctahedron]. Cs2 has 12 Cl (3 at 3.72, 3 at 3.76 and 6 at 3.77 Å) [CsCl₁₂ cuboctahedron]. Sb has 6 Cl (3 at 2.51 and 3 at 2.80 Å). Cl1 has 2 Sb at 2.80 Å (180° apart) and 4 Cs (2 at 3.76 and 2 at 3.77 Å). Cl2 has 1 Sb at 2.51 Å and 4 Cs (1 at 3.72, 2 at 3.77 and 1 at 3.86 Å).", "DFT ends in this structure both from the starting structure and from a learned potential's guess.", "Formation energy: −1.703 eV per atom, from bcc Cs (space group Im-3m), rhombohedral Sb (space group R-3m) and Cl₂ molecules.", "Magnetism: no moments survive from a start with parallel spins.", "Band gap (r²SCAN+D3): 2.48 eV, indirect, from Γ to a point near k = (0, 0.17, 0.42). The least direct gap is 2.59 eV, at Γ. Here k is in the reciprocal axes of the conventional cell."]}, "run_times": {"this_calculation": ["r²SCAN+D3 single point, 2 runs (14 atoms, 18 k-points, spin-polarised): 25 to 27 s each on 4 vCPUs (Intel Xeon).", "r²SCAN+D3 relaxation, 2 runs (14 atoms, 18 k-points): 29 s (7 steps) and 35 s (8 steps) on 4 vCPUs (Intel Xeon).", "r²SCAN+D3 relaxation (14 atoms, 100 k-points, 2 steps): 24 s on 16 vCPUs (Intel Xeon).", "r²SCAN+D3 single point with band energies, 2 runs (14 atoms, 18 k-points): 15 s (bands at 24 k-points) and 19 s (bands at 14 k-points) on 4 vCPUs.", "s-dftd3, D3 dispersion energies at several volumes (14 atoms): 1 s on 4 vCPUs (AMD EPYC).", "Together these used 16 vCPU-minutes."]}}